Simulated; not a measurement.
{"formula": "RbGeIO6", "space_group": "P312", "property": "lattice thermal conductivity", "of": {"temperature_K": 300}, "method": {"name": "the phonons' Boltzmann equation with three-phonon, four-phonon and isotope scattering, and wave-like tunnelling between branches, on forces from r²SCAN", "program": "The DFT code, phono3py 4.13 and FourPhonon 1.3, with our own scripts for the force constants", "known_error": "In our test of r²SCAN near 300 K on 44 crystals that are bonded in three dimensions, it lay typically 13% above single crystals' measured values and 50% above polycrystals', and one in ten was off by a factor of 2."}, "notes": ["The crystal is taken as perfectly ordered, and any mixing of its elements on one kind of site, as in a solid solution, would usually lower the conductivity, and greatly if their masses differ widely.", "The conductivity is a mean over directions, for the perfect lattice as it is at 0 K, whether or not that survives to this temperature.", "The force constants were fitted to the forces in 158 randomly displaced supercells, with Born charges found by perturbation theory with r²SCAN.", "The strongest bonds set the cubic forces' share, which says little of a loosely held atom.", "The carriers' medians are weighted by the heat that each mode carries, and that of the free path needn't be the product of the other two. These medians follow whichever modes still carry the heat, so more scattering can raise them.", "The carriers' speed along a direction is only its part that way, and the figures that name no direction are of the mean.", "Branches are counted from the lowest at each wavevector.", "The phonons' mesh has 1,089 wavevectors, and a listed mode's share of the heat is that of all its equivalent wavevectors together. The modes nearest Γ also stand for the longer waves that the mesh misses, so their shares, and those of the lowest frequencies, depend on the mesh.", "Tunnelling between branches is in the conductivity, and is left out of the shares of the heat and of the medians.", "The grains' walls are taken to scatter every phonon. The values by axis within one grain include tunnelling.", "Wavevectors q are in the reciprocal axes of the conventional cell.", "The values leave out spin–orbit coupling.", "The remaining notes are on the crystal's structure and ground state.", "The gap in r²SCAN is typically 20 to 30% too narrow, by our tests."], "structure": {"cell": {"a": 5.035, "c": 6.434}, "sites": [["Rb", "1a", 0, 0, 0], ["Ge", "1d", "1/3", "2/3", 0.5], ["I", "1f", "2/3", "1/3", 0.5], ["O", "6l", 0.3835, 0.002, 0.6663]], "relaxed_in": "r²SCAN", "starting_structure": "a calculated one from the Materials Project"}, "values": {"conductivity_W_per_m_K": 6.2, "conductivity_by_axis_W_per_m_K": {"a": 8.6, "b": 8.6, "c": 1.4}, "isotopically_pure_conductivity_W_per_m_K": 6.3, "conductivity_in_100_nm_grains_W_per_m_K": 4.8, "conductivity_by_axis_within_one_100_nm_grain_W_per_m_K": {"a": 6.7, "b": 6.7, "c": 1.0}, "frequency_below_which_heat_is_carried_in_100_nm_grains_cm-1": {"50%": 94, "90%": 303}, "percent_of_heat_by_the_lowest_three_branches_in_100_nm_grains": 39, "lattice_thermal_diffusivity_mm2_per_s": 3.2, "isochoric_heat_capacity_MJ_per_m3_K": 1.92, "heat_carriers": {"median_free_path_nm": 18, "median_speed_km_per_s": 2.7, "median_lifetime_ps": 6.6, "percent_of_heat_capacity_that_carries_half_the_heat": 3.8}, "heat_carriers_along_the_best_direction": {"median_speed_km_per_s": 2.3, "median_lifetime_ps": 6.2, "percent_of_heat_capacity_that_carries_half_the_heat": 2.2}, "heat_carriers_along_the_worst_direction": {"median_speed_km_per_s": 1.7, "median_lifetime_ps": 12, "percent_of_heat_capacity_that_carries_half_the_heat": 0.32}, "frequency_below_which_heat_is_carried_cm-1": {"50%": 89, "90%": 277}, "percent_of_heat_by_frequency_cm-1": {"0 to 50": 25, "50 to 100": 35, "100 to 150": 12, "150 to 200": 12, "200 to 250": 3, "250 to 300": 5, "300 to 350": 5, "over 350": 3}, "percent_of_heat_by_branch": {"1": 9, "2": 14, "3": 24, "4": 7, "5": 10, "6": 9, "7 to 27": 27}, "modes_that_carry_the_most_heat": [{"branch": 3, "at": "q = (1/11, 0, 0)", "equivalent_wavevectors": 6, "frequency_cm-1": 43, "speed_km_per_s": 5.7, "lifetime_ps": 35, "percent_of_heat": 5.6}, {"branch": 3, "at": "q = (1/11, 0, 1/9)", "equivalent_wavevectors": 12, "frequency_cm-1": 45, "speed_km_per_s": 5.4, "lifetime_ps": 14, "percent_of_heat": 3.3}, {"branch": 2, "at": "q = (1/11, 0, 0)", "equivalent_wavevectors": 6, "frequency_cm-1": 23, "speed_km_per_s": 3.3, "lifetime_ps": 57, "percent_of_heat": 3.1}, {"branch": 2, "at": "q = (1/11, 0, 1/9)", "equivalent_wavevectors": 12, "frequency_cm-1": 26, "speed_km_per_s": 3.1, "lifetime_ps": 26, "percent_of_heat": 2.1}, {"branch": 1, "at": "q = (1/11, 0, 1/9)", "equivalent_wavevectors": 12, "frequency_cm-1": 22, "speed_km_per_s": 2.6, "lifetime_ps": 26, "percent_of_heat": 1.5}, {"branch": 3, "at": "q = (1/11, 0, 2/9)", "equivalent_wavevectors": 12, "frequency_cm-1": 50, "speed_km_per_s": 4.6, "lifetime_ps": 7.0, "percent_of_heat": 1.0}, {"branch": 5, "at": "q = (1/11, 1/11, 1/3)", "equivalent_wavevectors": 6, "frequency_cm-1": 87, "speed_km_per_s": 5.2, "lifetime_ps": 13, "percent_of_heat": 1.0}, {"branch": 6, "at": "q = (2/11, 1/11, 0)", "equivalent_wavevectors": 12, "frequency_cm-1": 126, "speed_km_per_s": 5.5, "lifetime_ps": 5.3, "percent_of_heat": 1.0}], "heat_capacity_weighted_anharmonic_linewidth_percent_of_frequency": 1.3, "cubic_forces_at_classical_thermal_displacements_percent_of_harmonic": 12, "four_phonon_percent_of_heat_carrying_phonons_scattering": 11, "tunnelling_percent_of_conductivity": 2}, "ground_state": {"method": "r²SCAN", "program": "dft", "energy_above_hull_meV_per_atom": 19, "magnetic_order": "none"}, "notes_on_the_results": {"notes": ["The conductivity would be 16% higher without four-phonon scattering, and 4% lower in the relaxation-time approximation.", "Our own correction for the longest sound waves, which phono3py's mesh samples poorly, gives 7% of the conductivity.", "By the fitted force constants, the lowest optical mode at Γ is 71 cm⁻¹, moving the atoms mostly perpendicular to c, with 77% of its kinetic energy on Rb; and the lowest mode of the waves that double the cell, at A, is 34 cm⁻¹, moving the atoms mostly perpendicular to c, with 43% of its kinetic energy on I, 33% on O and 25% on Ge. Under 40 cm⁻¹ the fit can be off by tens of cm⁻¹, and can hide a weak instability. A mode can be low because its atoms are heavy, so these shares needn't show which atom is held most loosely.", "A separate calculation of its harmonic spectrum, by frozen waves, found no imaginary mode at its own wavevectors."]}, "run_times": {"this_property": ["Drawing of randomly displaced supercells: 1 s on 4 vCPUs (AMD EPYC).", "r²SCAN single point, 160 runs: from 8 s (27 atoms, 6 k-points) to 29 s (45 atoms, 2×2×2 k-mesh) on 4 vCPUs (AMD EPYC), summing to 44 min.", "r²SCAN single point, 2 runs (45 atoms, 12 k-points): 11 to 12 s each on 16 vCPUs (AMD EPYC).", "r²SCAN DFPT permittivity and Born charges with their ground state (9 atoms, 81 k-points, further k-points of its own for the field's response): 18 s on 4 vCPUs (Intel Xeon Platinum 8259CL).", "phono3py and FourPhonon, phonon Boltzmann transport with three-phonon scattering and randomly sampled four-phonon processes, after a fit of force constants to given forces (9 atoms, 1,089 three-phonon q-points): 4.5 min on 16 vCPUs (AMD EPYC).", "Together these used 4.2 vCPU-hours."]}}